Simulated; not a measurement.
{"material": "amorphous SiO₂/largely crystalline HfO₂ with an oxide layer of Rb, at 10.9×10¹⁴ cations/cm²", "family": "thinner and thicker dipole layers between amorphous silica and largely crystalline hafnia", "design": {"dopant": "Rb", "codopant": null, "share": 50, "cations": 12}, "added_cations_1e14_per_cm2": {"Rb": 10.88}, "method": "Learned potentials made this structure. NEP89 quenched the two films, and PET-MAD relaxed them, and then, with every mass set to 25 u, melted the middle of the stack at 5000 K, held it at 3200 K for 4.5 ps, cooled it to 1400 K in 9 ps and then to 100 K, and relaxed it. r²SCAN at 500 eV (PAW, Γ point, dipole correction) then relaxed it for up to 12 steps, towards 0.12 eV/Å. Atoms tagged 0 stayed where the potentials put them, and those tagged 2 moved as one body. The undoped stacks' and crystalline oxides' values were calculated beforehand in the DFT code, with the same PAW files. A threshold shift is the vacuum step of a blank, which is the same stack with a layer of HfO₂, less this stack's. The blank's layer has as many cations as this one. What HSE06 adds to the blank is taken from a blank with eight. No cell was tested for whether bonds still join the silica to the hafnia.", "check_against_measurements": "At this dose the method failed its check. With La, Al and Y, mean shifts from the blank were 0.37 V off, where predicting no shift gives 0.29, though the three came out in the measured order. From the stack with no layer, which wasn't the check's zero, they were 0.20 V off. The measured values were interpolated or scaled from other doses, and the other elements and quantities are unchecked at this one. No measured shift was compared for Rb.", "limits": "There is no silicon channel, gate metal or fixed charge, and the layer was put at the interface by hand. The potentials have no explicit long-range electrostatics. PET-MAD's energies favour large dipoles more than r²SCAN's do, so it probably exaggerates differences between layers. The slab's free faces can set its gap. The melt's height is fixed by an assumed volume for each oxide, which the added thickness mostly repeats.", "note": "This is one small glass. Its step scatters from glass to glass by 0.6 to 1.2 V, depending on the layer, so only the mean of many is a prediction. A state's shares are as the DFT code divides it among the atoms, and another division would give other shares.", "zero_of_the_shifts": "The blank only adds HfO₂ to HfO₂, which should shift nothing, yet its vacuum step lies 0.41 ± 0.05 V from that of the stack with no layer, for an unknown cause. So the zero of these shifts is unsure by about that much, and those from the blank were mostly more negative than the measured ones.", "threshold_shift_of_all_cells_V": {"mean": -2.973, "standard_error": 0.124, "cells": 98, "mean_from_the_stack_with_no_layer": -2.576}, "r2SCAN": {"vacuum_step_hafnia_less_silica_eV": -0.031, "slab_gap_eV": 2.702, "highest_filled_state_shares": {"O": 0.93, "Si": 0.06, "Hf": 0.0, "Rb": 0.01}, "lowest_empty_state_shares": {"O": 0.46, "Si": 0.08, "Hf": 0.01, "Rb": 0.44}, "threshold_shift_V": -1.427, "largest_force_left_eV_per_angstrom": 0.071, "dopants": {"Rb": {"effective_coordination_number": 4.88, "oxygen_bond_angstrom": 2.857, "share_of_its_oxygens_on_Si": 0.66, "share_of_its_oxygens_on_Hf": 0.39}}, "Si_O_Si_bridges": 43, "oxygens_on_one_Si": 10, "O_O_bonds": 0}, "structure_from_the_learned_potentials": {"cell_angstrom": [10.5, 10.5, 31.0], "elements": "O O O O O O O O O Si O O Si Si O Si Si Si O O O O O O O Si O O O O O Si O O O O O O O O O O Si Si Si O Si O O O Si O O O Si Si O O Si Si Si O Si O Si Si O O Si O Si Si O Hf O O O O O O O Hf Hf O O O Hf Hf O Hf O O O Hf Hf O Hf O O O Hf O O O O O O Hf O O O O Hf O O Hf O Hf Hf O O O O Hf O Hf O O O O O Hf O Hf Hf O Hf Hf O Hf O Hf O O O O Rb Rb O Rb O Rb Rb Rb O Rb Rb Rb Rb O Rb Rb", "tags": "100100010010101110101101110110001101111000110010000000101110111110110000222121121221112121122211111112121211212221111122122112111222221221222122111111111111111111", "positions_angstrom": [[4.297, 2.912, 8.53], [7.977, 2.748, 6.982], [0.426, 9.484, 7.564], [3.821, 5.784, 14.595], [2.584, 2.646, 5.855], [4.185, 0.449, 6.316], [9.515, 9.741, 5.378], [1.846, 8.403, 10.62], [2.039, 4.202, 7.881], [7.746, 1.691, 8.178], [0.646, 10.118, 12.156], [6.371, 1.012, 7.721], [3.176, 1.887, 9.18], [0.568, 9.525, 5.938], [9.566, 5.143, 12.348], [5.076, 4.224, 9.234], [3.198, 8.206, 11.503], [9.56, 9.828, 8.352], [6.087, 0.372, 10.416], [1.297, 8.131, 5.441], [8.475, 6.149, 10.254], [3.712, 0.496, 9.811], [8.597, 4.931, 5.741], [3.312, 4.066, 12.598], [7.62, 2.265, 9.672], [2.372, 2.836, 12.086], [0.085, 3.268, 6.353], [7.638, 6.985, 12.682], [8.716, 0.389, 16.915], [8.351, 9.051, 7.597], [9.152, 0.88, 8.182], [5.559, 10.349, 6.974], [5.418, 3.294, 10.658], [3.459, 6.744, 12.154], [2.138, 6.81, 7.616], [2.647, 1.385, 12.766], [9.869, 9.484, 9.916], [0.273, 9.554, 18.055], [10.005, 7.735, 11.798], [9.245, 4.48, 8.325], [2.243, 1.184, 8.007], [7.773, 6.522, 7.692], [8.869, 6.52, 11.809], [3.006, 5.579, 13.255], [9.147, 3.828, 6.816], [1.614, 5.299, 5.558], [9.858, 0.424, 18.018], [8.038, 7.598, 5.355], [1.598, 0.23, 5.605], [6.657, 4.666, 8.952], [1.607, 3.85, 6.363], [4.051, 5.562, 8.874], [10.165, 6.702, 6.721], [6.602, 9.758, 5.834], [6.482, 1.99, 10.843], [1.216, 6.734, 6.281], [1.549, 10.352, 14.686], [0.863, 3.249, 12.587], [4.914, 9.937, 9.728], [2.69, 1.112, 6.438], [0.178, 4.558, 13.385], [1.638, 5.593, 9.982], [0.375, 8.89, 11.079], [4.535, 8.658, 10.671], [1.975, 10.426, 13.176], [8.066, 5.465, 8.872], [2.438, 2.605, 10.457], [7.099, 1.94, 12.286], [8.619, 6.443, 6.319], [5.19, 9.317, 8.206], [2.451, 5.576, 8.629], [8.099, 9.102, 5.985], [5.625, 3.985, 23.828], [4.155, 7.486, 25.215], [2.86, 2.239, 25.59], [5.295, 9.145, 18.255], [5.302, 9.235, 25.64], [7.042, 5.685, 21.91], [9.734, 7.5, 19.87], [8.155, 3.987, 23.638], [1.74, 3.907, 19.88], [6.742, 5.735, 24.118], [1.491, 2.238, 24.115], [1.674, 2.285, 21.915], [1.524, 0.488, 20.081], [2.089, 5.751, 21.887], [1.492, 9.237, 24.113], [0.441, 5.763, 19.817], [0.053, 2.235, 25.642], [3.042, 0.606, 21.431], [7.102, 7.526, 20.006], [2.86, 9.24, 25.588], [2.858, 5.741, 25.589], [4.155, 0.485, 25.218], [8.448, 4.0, 21.487], [4.552, 4.208, 20.351], [2.948, 3.9, 21.514], [1.387, 5.672, 13.529], [9.396, 0.41, 19.648], [7.055, 3.762, 19.981], [5.723, 9.059, 20.122], [2.905, 7.487, 23.63], [4.131, 1.22, 19.762], [5.3, 5.735, 25.64], [4.573, 7.064, 20.394], [8.109, 5.738, 25.594], [4.229, 2.257, 22.057], [5.587, 2.343, 20.6], [0.375, 3.988, 23.828], [7.001, 9.215, 21.996], [0.376, 7.488, 23.827], [0.053, 9.237, 25.64], [9.406, 7.487, 25.22], [0.236, 1.828, 18.036], [7.01, 2.21, 22.06], [6.024, 5.654, 19.925], [0.424, 5.821, 17.924], [0.41, 9.184, 20.178], [4.154, 3.985, 25.218], [8.155, 0.487, 23.636], [1.702, 9.23, 21.957], [8.111, 2.239, 25.595], [8.156, 7.486, 23.636], [0.399, 2.305, 20.108], [9.6, 5.721, 21.649], [6.742, 2.237, 24.12], [4.162, 9.4, 21.377], [9.506, 9.289, 21.659], [6.201, 5.712, 18.044], [2.905, 0.487, 23.632], [5.627, 0.487, 23.828], [9.408, 0.486, 25.219], [0.376, 0.487, 23.824], [1.49, 5.739, 24.114], [2.998, 7.629, 21.497], [5.302, 2.236, 25.645], [6.743, 9.237, 24.118], [8.227, 0.44, 21.483], [5.629, 7.486, 23.827], [9.405, 3.986, 25.222], [8.111, 9.239, 25.593], [8.446, 7.447, 21.524], [2.902, 3.987, 23.634], [0.052, 5.737, 25.643], [9.722, 4.007, 19.823], [9.482, 2.159, 21.576], [1.684, 3.829, 16.596], [10.309, 3.029, 10.142], [1.786, 7.596, 19.9], [6.3, 4.407, 13.186], [6.674, 0.509, 20.127], [3.732, 6.824, 17.606], [8.583, 4.136, 17.394], [8.113, 7.885, 17.607], [10.081, 4.111, 14.772], [9.635, 1.412, 14.464], [6.232, 1.03, 17.468], [2.773, 0.133, 17.568], [5.443, 7.833, 14.064], [3.078, 9.253, 12.772], [7.862, 9.737, 12.151], [0.628, 7.771, 15.641]]}, "structure_after_r2SCAN": {"cell_angstrom": [10.5, 10.5, 31.0], "elements": "O O O O O O O O O Si O O Si Si O Si Si Si O O O O O O O Si O O O O O Si O O O O O O O O O O Si Si Si O Si O O O Si O O O Si Si O O Si Si Si O Si O Si Si O O Si O Si Si O Hf O O O O O O O Hf Hf O O O Hf Hf O Hf O O O Hf Hf O Hf O O O Hf O O O O O O Hf O O O O Hf O O Hf O Hf Hf O O O O Hf O Hf O O O O O Hf O Hf Hf O Hf Hf O Hf O Hf O O O O Rb Rb O Rb O Rb Rb Rb O Rb Rb Rb Rb O Rb Rb", "tags": "100100010010101110101101110110001101111000110010000000101110111110110000222121121221112121122211111112121211212221111122122112111222221221222122111111111111111111", "positions_angstrom": [[4.325, 2.923, 8.474], [7.977, 2.748, 6.982], [0.426, 9.484, 7.564], [3.895, 5.764, 14.466], [2.584, 2.646, 5.855], [4.185, 0.449, 6.316], [9.515, 9.741, 5.378], [1.906, 8.401, 10.553], [2.039, 4.202, 7.881], [7.746, 1.691, 8.178], [0.719, 10.137, 12.052], [6.371, 1.012, 7.721], [3.219, 1.894, 9.137], [0.568, 9.525, 5.938], [9.662, 5.118, 12.182], [5.077, 4.226, 9.222], [3.253, 8.183, 11.446], [9.56, 9.828, 8.352], [6.121, 0.378, 10.405], [1.297, 8.131, 5.441], [8.456, 6.2, 10.231], [3.758, 0.512, 9.772], [8.597, 4.931, 5.741], [3.408, 4.029, 12.521], [7.632, 2.272, 9.669], [2.459, 2.818, 12.01], [0.085, 3.268, 6.353], [7.752, 6.952, 12.722], [8.656, 0.238, 16.393], [8.351, 9.051, 7.597], [9.152, 0.88, 8.182], [5.559, 10.349, 6.974], [5.415, 3.281, 10.627], [3.546, 6.715, 12.039], [2.138, 6.81, 7.616], [2.769, 1.353, 12.639], [9.884, 9.468, 9.898], [0.25, 9.492, 17.53], [10.069, 7.736, 11.76], [9.245, 4.48, 8.325], [2.243, 1.184, 8.007], [7.773, 6.522, 7.692], [8.939, 6.515, 11.771], [3.092, 5.553, 13.128], [9.147, 3.828, 6.816], [1.614, 5.299, 5.558], [9.814, 0.341, 17.481], [8.038, 7.598, 5.355], [1.598, 0.23, 5.605], [6.657, 4.666, 8.952], [1.607, 3.85, 6.363], [4.051, 5.562, 8.874], [10.165, 6.702, 6.721], [6.602, 9.758, 5.834], [6.491, 1.999, 10.838], [1.216, 6.734, 6.281], [1.586, 10.407, 14.562], [0.951, 3.215, 12.498], [4.95, 9.946, 9.723], [2.69, 1.112, 6.438], [0.26, 4.548, 13.24], [1.646, 5.581, 9.972], [0.436, 8.882, 11.023], [4.592, 8.664, 10.647], [2.043, 10.425, 13.069], [8.066, 5.465, 8.872], [2.482, 2.621, 10.386], [7.079, 1.942, 12.291], [8.619, 6.443, 6.319], [5.19, 9.317, 8.206], [2.451, 5.576, 8.629], [8.099, 9.102, 5.985], [5.618, 3.95, 23.24], [4.148, 7.451, 24.628], [2.852, 2.204, 25.003], [5.31, 9.072, 17.644], [5.295, 9.2, 25.053], [7.018, 5.646, 21.313], [9.743, 7.452, 19.34], [8.148, 3.952, 23.05], [1.742, 3.835, 19.295], [6.734, 5.7, 23.531], [1.484, 2.203, 23.528], [1.658, 2.252, 21.332], [1.505, 0.454, 19.511], [2.057, 5.716, 21.264], [1.485, 9.202, 23.525], [0.46, 5.728, 19.34], [0.046, 2.2, 25.054], [3.031, 0.579, 20.846], [7.11, 7.475, 19.4], [2.853, 9.205, 25.0], [2.852, 5.706, 25.002], [4.148, 0.45, 24.63], [8.427, 3.958, 20.916], [4.54, 4.194, 19.777], [2.938, 3.86, 20.928], [1.474, 5.643, 13.374], [9.363, 0.346, 19.098], [7.048, 3.733, 19.382], [5.727, 9.003, 19.526], [2.898, 7.452, 23.043], [4.1, 1.226, 19.163], [5.293, 5.7, 25.053], [4.582, 7.033, 19.83], [8.102, 5.703, 25.007], [4.219, 2.22, 21.47], [5.573, 2.318, 20.01], [0.368, 3.953, 23.241], [6.974, 9.161, 21.392], [0.369, 7.453, 23.24], [0.046, 9.202, 25.053], [9.399, 7.452, 24.633], [0.151, 1.765, 17.462], [6.993, 2.184, 21.464], [6.017, 5.614, 19.326], [0.481, 5.792, 17.447], [0.397, 9.142, 19.643], [4.147, 3.95, 24.631], [8.148, 0.452, 23.048], [1.704, 9.202, 21.382], [8.104, 2.204, 25.008], [8.15, 7.451, 23.049], [0.37, 2.254, 19.556], [9.577, 5.681, 21.108], [6.735, 2.202, 23.533], [4.146, 9.38, 20.741], [9.488, 9.258, 21.113], [6.155, 5.675, 17.436], [2.898, 0.452, 23.044], [5.62, 0.452, 23.241], [9.401, 0.45, 24.632], [0.369, 0.452, 23.237], [1.483, 5.704, 23.527], [3.006, 7.611, 20.921], [5.295, 2.201, 25.058], [6.736, 9.202, 23.53], [8.197, 0.397, 20.904], [5.622, 7.451, 23.24], [9.398, 3.951, 24.634], [8.104, 9.204, 25.006], [8.427, 7.412, 20.952], [2.895, 3.952, 23.046], [0.045, 5.702, 25.055], [9.729, 3.976, 19.291], [9.461, 2.104, 21.006], [1.84, 3.766, 16.358], [10.381, 3.044, 10.082], [1.801, 7.588, 19.334], [6.415, 4.426, 13.309], [6.643, 0.466, 19.536], [3.6, 6.79, 17.183], [8.589, 4.091, 16.899], [8.151, 7.778, 17.025], [10.114, 4.122, 14.598], [9.719, 1.461, 14.23], [6.17, 0.957, 16.834], [2.761, 0.068, 17.07], [5.527, 7.838, 14.307], [3.112, 9.207, 12.725], [7.867, 9.712, 12.185], [0.649, 7.701, 15.356]]}, "run_times": ["melt and quench of 2 cells with the learned potential PET-MAD, 64 runs (162 atoms): 3,650 to 7,437 s each on 4 vCPUs (AMD EPYC).", "r²SCAN relaxation, 106 runs (162 atoms): 187 to 972 s each on 16 vCPUs (AMD EPYC, Intel Xeon).", "HSE06 single point, 4 runs (162 atoms): 448 to 1,031 s each on 16 vCPUs (AMD EPYC, Intel Xeon).", "r²SCAN relaxation (162 atoms): 435 s on 16 vCPUs (AMD EPYC)."]}